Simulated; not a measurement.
{"formula": "HfRuIrAl", "space_group": "F-43m", "property": "dielectric response", "method": {"name": "r²SCAN perturbation theory, at 0 K", "program": "dft", "known_error": "In our tests against measurements, in r²SCAN, electronic permittivities were typically 5% off (81 crystals)."}, "notes": ["The remaining notes are on the crystal's structure and ground state.", "The ground state's two gaps alone don't show whether spin–orbit coupling has inverted the bands.", "In an intermetallic compound, boride, carbide or silicide of a transition metal, the gap in r²SCAN can be too wide as well as too narrow."], "caution": "Some of these results are doubtful; see the notes after them.", "values": {"static_permittivity": null, "electronic_permittivity": null, "ionic_permittivity": null, "refractive_index": null, "principal_refractive_indices": null, "birefringence": null, "reflectance_below_the_gap": null, "electronic_polarisability_Å3_per_formula_unit": null, "static_permittivity_tensor": null, "electronic_permittivity_tensor": null, "born_charges_e": null, "infrared_active_frequencies_cm-1": null, "permittivity_that_each_adds": null, "other_optical_frequencies_cm-1": null, "highest_polar_longitudinal_frequency_cm-1": null}, "structure": {"cell": {"a": 6.249}, "sites": [["Hf", "4a", 0, 0, 0], ["Ru", "4c", 0.25, 0.25, 0.25], ["Ir", "4d", 0.75, 0.75, 0.75], ["Al", "4b", 0.5, 0.5, 0.5]], "relaxed_in": "r²SCAN", "starting_structure": "a calculated one from the Alexandria database"}, "ground_state": {"method": "r²SCAN", "program": "dft", "energy_above_hull_meV_per_atom": 0, "magnetic_order": "none"}, "notes_on_the_results": {"notes": ["The k-mesh may be coarse for the vibrations. It wasn't refined further, since a small error in their forces would change the static permittivity by under 4%.", "The numbers that follow are only as calculated, and are too unsure to count as results. In r²SCAN the least direct gap is only 0.23 eV, under our limit of 0.3 eV, below which the response to a field may not be converged.", "Electronic permittivity ε∞, with the ions held: 39.60. Well below the gap and above the vibrations, the mean gives a refractive index of 6.293. The least direct gap is only 0.23 eV in r²SCAN, whose gaps are usually too narrow, so the electronic permittivity and the figures that grow with it may be too large. In our tests r²SCAN's ε∞ was 7% above measurement in GaAs, but 29% in Cu₂O, whose band edge has d states.", "Born charges in e, as means over directions: Hf +5.47, Ru −4.29, Ir −4.26, Al +3.08.", "Static permittivity, with the ions free and the cell held: 53.6. Of the 14.0 that the ions add to the mean permittivity, 8.49 comes from the vibration at 175 cm⁻¹ (kinetic energy 52% Hf and 47% Ir), 3.71 from that at 283 cm⁻¹ (93% Al) and 1.81 from that at 215 cm⁻¹ (76% Ru and 14% Ir). The polar vibrations' mean frequency, weighted by what each adds and taken over inverse squares, is 197 cm⁻¹.", "Optical vibrations at Γ, without the longitudinal shift, in cm⁻¹: 175* (×3), 215* (×3), 283* (×3). Those marked * are infrared-active. The lowest optical vibration's kinetic energy is 52% Hf and 47% Ir, and the highest one's 93% Al. With the field that a long polar wave brings, the highest frequency in any direction is 298 cm⁻¹.", "Spin–orbit coupling more than halves the gap in r²SCAN, so these values, which leave it out, may be far off."]}, "run_times": {"this_property": ["r²SCAN DFPT Γ-point phonons, permittivity and Born charges with their ground state (4 atoms, 9×9×9 k-mesh, 22×22×22 k-mesh for the density and further k-points of its own for the field's response): 77 s on 4 vCPUs (AMD EPYC)."]}}